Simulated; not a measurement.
{"formula": "Ta2WBe2", "space_group": "P4/mbm", "property": "Bader charges", "method": {"name": "r²SCAN, with Bader's analysis of the density", "program": "our DFT code", "known_error": "In our tests on over 100 crystals, our DFT code's and VASP's mean charges of an element differed by 0.01 e in the median, and by about 0.3 e at most, in perchlorates, where our DFT code's match a calculation with all the electrons."}, "notes": ["A Bader charge is not an oxidation state: in a salt it's usually smaller, and in an alloy it also counts how the atoms share the space.", "Our own script averages the atoms' charges, and gives any maximum of the density on a bond between two like atoms of a non-metal or metalloid to those atoms.", "Electrons between the atoms, as in an electride, count as an atom's unless the density has a maximum there.", "The values leave out spin–orbit coupling."], "structure": {"cell": {"a": 6.378, "c": 3.308}, "sites": [["Ta", "4g", 0.1799, 0.6799, 0], ["W", "2b", 0, 0, 0.5], ["Be", "4h", 0.3838, 0.8838, 0.5]], "relaxed_in": "r²SCAN", "starting_structure": "a calculated one from the Open Quantum Materials Database"}, "values": {"mean_charges_e": {"Ta": 0.66, "W": -1.22, "Be": 0.36}, "mean_basin_volumes_Å3": {"Ta": 15.6, "W": 21.1, "Be": 6.1}, "electrons_outside_the_atoms_per_formula_unit": 0.81}, "ground_state": {"method": "r²SCAN", "program": "our DFT code", "energy_above_hull_meV_per_atom": 0, "magnetic_order": "none"}, "notes_on_the_results": {"notes": ["The density has maxima away from the nuclei, whose 0.81 electrons per formula unit belong to no atom.", "The basins leave out 4% of the cell, where the density is under 0.001 electrons per bohr³ or belongs to no atom."]}, "run_times": {"this_property": ["Our DFT code, r²SCAN single point with Bader charges (10 atoms, 648 k-points): 91 s on 4 vCPUs (Intel Xeon)."]}}